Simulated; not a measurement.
{"fragment": "H2O", "formula": "H2O", "covered_by": "C2H5*, 8 in the cell, or 5.9 a nm²", "face": "Ru(10-15)", "about": "Part of a network of reactions for the thermal atomic layer deposition of Ru on itself. The slab was cut from the crystal at rev-vdW-DF2's lattice (a = 2.711, c = 4.276 Å), and is 7.2 Å thick, with its lowest 50% of atoms held. It has narrow (0001) terraces, between steps of both close-packed sorts. In rev-vdW-DF2's tests of this slab with Cl, CO and an adatom, a finer k-mesh than the energies' moved an energy of adsorption by up to 0.01 eV (0.6%), a wider cell (where the site was the same) by 0.01 eV (0.6%), and more held layers by 0.13 eV (7.0%), where the percentages are of those energies' mean size.", "method": "Plane-wave PAW DFT in our DFT code. rev-vdW-DF2 made the structures and vibrations, from starts that learned potentials proposed, and r²SCAN+rVV10, optB88-vdW and RPBE are single points on those structures. optB88-vdW is close kin to rev-vdW-DF2, so their agreement shows little. RPBE has no dispersion, so it binds large fragments too weakly, to the slab and to each other. A star marks what is adsorbed. Energies are electronic, with no zero-point energy unless they say so. PET-MAD ran with D3 dispersion. The slab is Ru80, with its lowest 40 atoms held, in a cell of 1.35 nm² by 25 Å, with a dipole correction. Its k-mesh is 2×2 shifted for structures and 3×3 for energies, which are extrapolated from a Gaussian smearing of 0.2 eV. Each energy had a search for lower electronic states. rev-vdW-DF2's also tested for a magnet, and the other methods have spin only where it found one. In a bond or a structure the slab's atoms are marked (s) and the layer's (l), and z is from the slab's highest atom under the layer alone. Atoms count as bonded within 1.22 times the sum of their covalent radii plus 0.1 Å, and hollows of different stacking aren't told apart. Wavenumbers are with the slab held still, so by the reduced mass the stretch of a bond to one of its atoms is too low, by up to about half where that atom is much the lighter. The layer is held still too, so the stretch of a heavy atom's bond to one of its light atoms can be several times too low. The layer's copies are spectators, and whatever the equation names is added to them. Every structure has that same count, which stay whole on the slab but are arranged anew, and its energy is taken against the layer alone, as its own search arranged it, which needn't be the lowest way. What is added can squeeze the spectators into the rest of a small cell, which can cost more than on a wide face at this coverage. Only a metal atom that is added, bare or in a complex, may bond to spectators, and not if one of its ligands is their like. Any other bond to one counts as another species, and so as another step. Whether such a layer would form, or last at a process's temperature, isn't tested here.", "the_layer_alone_in_rev-vdW-DF2": {"copies_by_their_bonds": {"C to 2 Ru; H to 1 Ru": 3, "C to 1 Ru": 2, "C to 3 Ru; H to 1 Ru (×2)": 1, "C to 2 Ru": 1, "C to 3 Ru": 1}}, "known_errors": ["Against 9 binding energies of H, O and small molecules on Ru, Rh and Ir, derived from measurements, the mean absolute error was 0.33 eV (29% of the mean size) in rev-vdW-DF2, 0.49 (43%) in r²SCAN+rVV10, 0.33 (29%) in optB88-vdW and 0.29 (25%) in RPBE. In rev-vdW-DF2, all of them were too strong. RPBE's error is mostly that of NH₃ and two alkanes, which it binds too weakly or not at all. In rev-vdW-DF2, 7 differences between them of over 0.2 eV (0.61 on average) were 25% off, and 100% had the right sign. So rev-vdW-DF2 missed our pass mark (0.2 eV and 25%, with differences under 50% off and 85% right in sign). Trends between faces are barely tested. No measured case had a halogen, a precursor or a large ligand, or was on Mo or a compound.", "That check is of clean faces. Among spectators only two values were checked, water's binding among O on Ru and CO's barrier to burning among O on Rh (with 0.44 of a layer, against the measured 0.5), and the mean absolute error was 0.18 eV (20% of the mean size) in rev-vdW-DF2, 0.33 (37%) in r²SCAN+rVV10, 0.18 (21%) in optB88-vdW and 0.27 (30%) in RPBE. These are too few for a pass.", "A lower arrangement may exist. A fragment that is no step's reactant has seldom had such a start.", "Of 161 random states and tops on covered faces, a search twice as long from another seed found one lower by over 0.1 eV for 29 (18%), by 1.12 eV at most, and only a higher one for 25. It found one for 1 of the 2 that had none.", "In 14 random cases with no spin in the narrower cells, VASP's r²SCAN+rVV10 gave the saddles' heights over their two ends within 0.008 eV of this program's on average (1.0% of their mean size), and 0.04 eV at worst."], "search": "The learned potential PET-MAD relaxed 64 starts, and then 32 changes to the lowest. Another learned potential relaxed the lowest again. DFT relaxed 5 of the proposed structures.", "reaction": "H2O(g) → H2O*", "its_energy_eV": {"covered": {"rev-vdW-DF2": -0.34, "r²SCAN+rVV10": -0.42, "optB88-vdW": -0.37, "RPBE": 0.18, "range": "0.60 eV, 183% of their mean size (0.08 eV without RPBE)", "signs": "differ, but only by RPBE's"}, "clean": {"rev-vdW-DF2": -0.84, "r²SCAN+rVV10": -1.0, "optB88-vdW": -0.83, "RPBE": -0.41}}, "rise_from_the_clean_face_eV": {"rev-vdW-DF2": 0.5, "r²SCAN+rVV10": 0.57, "optB88-vdW": 0.46, "RPBE": 0.59, "range": "0.13 eV, 25% of their mean size (0.11 eV without RPBE)", "signs": "agree"}, "in_rev-vdW-DF2": {"bonded": "it lies clear of the slab", "bonded_on_the_clean_face": "O to 1 Ru", "bonds_to_the_slab_Å": "none, and the nearest contact is 2.78 Å", "own_bonds_Å": {"O1–H2": 0.99, "O1–H3": 0.97}, "bader_charge_e": -0.06, "bader_charges_e": {"O1": -1.12, "H2": 0.52, "H3": 0.54}, "work_function_eV": {"the_layer_alone": 3.86, "with_it": 3.91}, "wavenumbers_cm-1": "87 112 127 185 224 433 1559 3402 3695", "to_the_nearest_spectators_Å": ["H3–H(l) 2.04", "O1–H(l) 2.47", "O1–H(l) 2.50"], "structure_Å": "O1 0.00 0.00 2.28; H2 -0.23 -0.03 1.32; H3 -0.87 0.03 2.71; H(l) -2.76 -0.63 3.09; H(l) 1.92 -1.27 1.40; H(l) 0.56 2.17 1.17"}, "notes": ["H2O* is bound differently on the clean face (O to 1 Ru), so the two faces' values are of unlike states."], "run_times": ["a search for a fragment's layers with the learned potential PET-MAD (178 atoms): 8,970 s on 16 vCPUs (AMD EPYC).", "anneals by molecular dynamics, and relaxations with a learned potential, and not DFT (136 atoms): 132 s on one shared H100.", "relaxations with a learned potential, and not DFT, 2 runs (136 to 139 atoms): 3 s each on one shared H100.", "rev-vdW-DF2 relaxation of a slab in our DFT code, 10 runs (136 to 139 atoms): 249 to 618 s each on 16 vCPUs (AMD EPYC, Intel Xeon).", "rev-vdW-DF2 single point on a slab in our DFT code, with a search for lower electronic states, 4 runs (136 to 139 atoms): 41 to 1,504 s each on 16 vCPUs (AMD EPYC, Intel Xeon).", "a search for a fragment's poses with the learned potential PET-MAD (83 atoms): 184 s on 16 vCPUs (AMD EPYC).", "a search for a fragment's poses among spectators with the learned potential PET-MAD (139 atoms): 647 s on 16 vCPUs (AMD EPYC).", "r²SCAN+rVV10 single point on a slab in our DFT code, with a search for lower electronic states, 2 runs (136 to 139 atoms): 219 to 298 s each on 16 vCPUs (AMD EPYC, Intel Xeon).", "optB88-vdW single point on a slab in our DFT code, with a search for lower electronic states, 2 runs (136 to 139 atoms): 66 to 244 s each on 16 vCPUs (AMD EPYC, Intel Xeon).", "RPBE single point on a slab in our DFT code, with a search for lower electronic states, 2 runs (136 to 139 atoms): 76 to 96 s each on 16 vCPUs (AMD EPYC, Intel Xeon).", "rev-vdW-DF2 force constants of an adsorbate by finite differences in our DFT code (139 atoms): 937 s on 16 vCPUs (Intel Xeon)."]}